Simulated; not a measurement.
{"formula": "Bi2MnInO6", "space_group": "P1", "property": "magnetocrystalline anisotropy and orbital moments", "method": {"name": "r²SCAN with spin–orbit coupling, in the projected form, by second variation", "program": "dft", "known_error": "Our tests hardly cover such a crystal, and so don't give its error. r²SCAN has no unique form for spins that can tilt. On 60 random magnets with small cells, in the DFT code but with older PAW data and coarser k-meshes, the spin–orbit part in its multicollinear form, which we trust less, differed from the projected form's by a median of 21%, and had the other sign for 6. In the projected form, second variation came within 10% of self-consistent runs for 56 of the 58 of those that had both."}, "notes": ["The anisotropy field is 2K/M, the magnetic hardness is √(K/μ₀M²), and the bound on the energy product is for a coercivity as large as that field.", "With so heavy an element, second variation can be a third off a self-consistent result.", "None of the insulators with first-row d³ or high-spin d⁵ ions that we set against measurement had a measured anisotropy over 0.3 meV per magnetic atom. Where the calculated one was larger, PBE and r²SCAN have differed by as much as a factor of two or three.", "The anisotropy is for 0 K, and includes the dipolar energy. We haven't tested the orbital moments against measurements.", "An element's sites are numbered as they come in the structure.", "The remaining notes are on the crystal's structure and ground state.", "In our tests on oxides, the gap in r²SCAN with a U missed measured ones by 0.5 eV on average, and was about as often too wide as too narrow.", "r²SCAN+U can choose the wrong magnetic order, or give one to a crystal that really has none."], "caution": "Some of these results are doubtful; see the notes after them.", "structure": {"cell": {"a": 5.511, "b": 5.68, "c": 5.847, "alpha": 118.57, "beta": 117.42, "gamma": 90.43}, "sites": [["Bi", "1a", 0, 0, 0], ["Bi", "1a", 0.4708, 0.4914, 0.9851], ["Mn", "1a", 0.708, 0.1394, 0.4136], ["In", "1a", 0.2056, 0.6583, 0.4309], ["O", "1a", 0.0424, 0.361, 0.9228], ["O", "1a", 0.3578, 0.8287, 0.894], ["O", "1a", 0.406, 0.3108, 0.4162], ["O", "1a", 0.5376, 0.8396, 0.4228], ["O", "1a", 0.8498, 0.3439, 0.2939], ["O", "1a", 0.9286, 0.8873, 0.3075]], "relaxed_in": "r²SCAN+U (U = 1.7 eV on Mn)", "starting_structure": "a calculated one from the Alexandria database"}, "values": {"anisotropy_constant_MJ_per_m3": 0.92, "anisotropy_energy_meV_per_magnetic_atom": 0.78, "easy_axis": "[0.70 0.58 1]", "hard_axis": "[1 0.97 −0.63]", "direction_is_clear_of_the_known_error": null, "anisotropy_field_T": 6.8, "magnetic_hardness_parameter": 3.15, "bound_on_the_energy_product_kJ_per_m3": 23, "spin_magnetisation_T": 0.34, "orbital_moments_μB": {"spins along [0.70 0.58 1]": {"Mn": -0.026, "O3": 0.002}, "spins along [−0.82 1 0.17]": {"Mn": -0.004, "O3": -0.001}}}, "ground_state": {"method": "r²SCAN+U", "program": "dft", "energy_above_hull_meV_per_atom": 49, "magnetic_order": "ferromagnetic"}, "notes_on_the_results": {"notes": ["These values may be far off, even in sign, since it is an insulator whose Mn has 4 of one spin's d orbitals, and none of the other's, over 80% full.", "Spin–orbit coupling is added to the collinear state by second variation. In r²SCAN the spin moments within atomic spheres are Mn 3.28, O1 0.05, O2 0.04 μB. This calculation leaves out the U, so its moments and gap differ from the ground state's. Without spin–orbit coupling, and on a rough k-mesh, the gap is about 1.1 eV.", "The easiest direction comes out as [0.70 0.58 1]. Spins along [−0.82 1 0.17] cost 0.78 meV per magnetic atom more, and along [1 0.97 −0.63], the hardest, 0.84. The barrier between the first two is K = 0.92 MJ/m³, to within about 0.02 from the k-points and their smearing.", "In meV per magnetic atom, the energy along [−0.82 1 0.17] less that along [0.70 0.58 1] is made of +0.78 from spin–orbit coupling in second variation and +0.00 from the dipolar fields between the atoms (without a sample's shape). Half the change in each element's spin–orbit energy is Bi +0.11, Mn +0.70, In +0.02, O −0.03. That splits what two elements cause together equally between them, and would add up to the first part if second order were exact.", "Orbital moments are means over a site's atoms, projected on orthogonalised (Löwdin) atomic orbitals, in second variation, and positive where parallel to the atom's spin.", "The dipolar part is summed over the spin density of the run without spin–orbit coupling. It leaves out each atom's field on itself, taking an atom to be all the points that lie nearest to it. With touching spheres as the atoms, it would be +0.02 meV per magnetic atom, in place of +0.00.", "In its projected form, r²SCAN sees the spin density only along the direction that is being tested, so a tilt of the spins away from that direction has no exchange field.", "The finest k-mesh has 1,000 points, with a smearing of 0.05 eV. The directions are compared by their free energies at that smearing. The PAW data and the cutoff, of 594 eV, are the defaults of the DFT code.", "The remaining notes are on the crystal's structure and ground state.", "The gap depends on the magnetic order: on the k-points of the final runs in r²SCAN+U, an order with opposed spins at +2.1 meV per Mn has a gap about 0.3 eV wider than the given order's."]}, "run_times": {"this_property": ["r²SCAN single point, 2 runs (10 atoms, spin-polarised): 58 s (4×4×4 k-mesh) and 91 s (5×5×5 k-mesh) on 4 vCPUs (Intel Xeon).", "NumPy and SciPy, dipolar sum over the spin density: 13 s on 4 vCPUs (Intel Xeon).", "r²SCAN single point with force-theorem magnetic anisotropy, continued from the converged state (10 atoms, 5×5×5 k-mesh, 10×10×10 k-mesh for the non-self-consistent bands, spin-polarised): 13 min on 4 vCPUs (Intel Xeon).", "Together these used 64 vCPU-minutes."]}}